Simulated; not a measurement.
{"material": "amorphous SiO₂/largely crystalline HfO₂ with an oxide layer of 75% Sc and 25% V", "family": "dipole layers between amorphous silica and largely crystalline hafnia", "design": {"dopant": "V", "codopant": "Sc", "share": 75}, "added_cations_1e14_per_cm2": {"Sc": 5.44, "V": 1.81}, "method": "Learned potentials made this structure. NEP89 quenched the two films, and PET-MAD relaxed them, and then, with every mass set to 25 u, melted the middle of the stack at 5000 K, held it at 3200 K for 4.5 ps, cooled it to 1400 K in 9 ps and then to 100 K, and relaxed it. r²SCAN at 500 eV (PAW, Γ point, dipole correction) then relaxed it for up to 12 steps, towards 0.12 eV/Å. Atoms tagged 0 stayed where the potentials put them, and those tagged 2 moved as one body. The undoped stacks' and crystalline oxides' values were calculated beforehand in the DFT code, with the same PAW files. A threshold shift is the vacuum step of a blank, which is the same stack with a layer of HfO₂, less this stack's.", "check_against_measurements": "This method missed its check: for six elements, differences between mean shifts were 0.32 V off, where 0.25 was allowed and predicting no change gives 0.44. That supports a large change's direction, and not its size. The other quantities are unchecked. Measured with Sc alone, in other stacks: −0.05 V for a whole film of its oxide, with fixed charge taken out (Adachi et al., ECS Transactions 11(4), 157, 2007). No measured shift was compared for V.", "limits": "There is no silicon channel, gate metal or fixed charge, and the layer was put at the interface by hand. The potentials have no explicit long-range electrostatics. PET-MAD's energies favour large dipoles more than r²SCAN's do, so it probably exaggerates differences between layers. The slab's free faces can set its gap. The melt's height is fixed by an assumed volume for each oxide, which the added thickness mostly repeats.", "note": "This is one small glass. Its step scatters from glass to glass by 0.6 to 1.2 V, depending on the layer, so only the mean of many is a prediction. A state's shares are as the DFT code divides it among the atoms, and another division would give other shares.", "zero_of_the_shifts": "The blank only adds HfO₂ to HfO₂, which should shift nothing, yet its vacuum step lies 0.26 ± 0.05 V from that of the stack with no layer, for an unknown cause. So the zero of these shifts is unsure by about that much, and those from the blank were mostly more negative than the measured ones. This layer's mean shift is negative from the blank and positive from the stack with no layer, so the calculation doesn't show which way it moves a threshold.", "threshold_shift_of_all_cells_V": {"mean": -0.195, "standard_error": 0.083, "cells": 126, "mean_from_the_stack_with_no_layer": 0.074}, "r2SCAN": {"vacuum_step_hafnia_less_silica_eV": -1.478, "slab_gap_eV": 3.326, "highest_filled_state_shares": {"Si": 0.01, "O": 0.94, "Hf": 0.03, "Sc": 0.01, "V": 0.0}, "lowest_empty_state_shares": {"Si": 0.01, "O": 0.27, "Hf": 0.01, "Sc": 0.04, "V": 0.66}, "threshold_shift_V": -0.317, "largest_force_left_eV_per_angstrom": 0.084, "dopants": {"Sc": {"effective_coordination_number": 4.91, "oxygen_bond_angstrom": 2.066, "share_of_its_oxygens_on_Si": 0.32, "share_of_its_oxygens_on_Hf": 0.52}, "V": {"effective_coordination_number": 3.86, "oxygen_bond_angstrom": 1.703, "share_of_its_oxygens_on_Si": 0.25, "share_of_its_oxygens_on_Hf": 0.25}}, "Si_O_Si_bridges": 43, "oxygens_on_one_Si": 10, "O_O_bonds": 0}, "structure_from_the_learned_potentials": {"cell_angstrom": [10.5, 10.5, 29.0], "elements": "Si O O Si O O Si O O O O O O O O O O O Si Si O Si O O O O Si Si O O Si O O Si Si O Si O Si Si O O O O Si Si O O O O O O O Si Si O O O Si Si Si O O Si O O O Si O O O Si O O O O Hf O O O O Hf O O O O Hf O O O O O O Hf O Hf O O Hf O O O O Hf Hf Hf Hf Hf O Hf Hf Hf Hf O Hf Hf Hf O Hf O O O O Hf O Hf O O O O O O O O O O Hf O O Hf O Hf O O O O Sc V Sc O O O O O Sc O O V O Sc Sc O O O Sc O", "tags": "0010011010001101100100001001101110110010011110000110110111001001011101011112112111121122221212222122122211212111212211221112211122121222112221121111111111111111111111", "positions_angstrom": [[9.808, 4.388, 6.059], [6.827, 3.411, 7.853], [2.033, 5.54, 13.333], [0.954, 9.727, 6.506], [6.502, 7.398, 5.51], [4.971, 7.093, 9.943], [2.936, 4.49, 9.227], [2.878, 5.903, 8.415], [8.507, 7.87, 9.792], [0.759, 0.532, 5.521], [5.803, 4.938, 6.062], [9.678, 7.114, 7.514], [2.705, 9.058, 15.934], [4.051, 1.159, 11.898], [9.866, 4.404, 7.674], [2.951, 8.356, 9.101], [10.32, 1.365, 12.731], [4.779, 7.23, 7.347], [6.358, 0.833, 6.494], [0.38, 1.005, 14.264], [8.28, 4.0, 5.665], [10.03, 7.358, 5.951], [0.396, 3.266, 5.566], [7.738, 0.859, 7.393], [6.079, 4.524, 10.374], [0.888, 8.255, 5.825], [6.811, 3.658, 6.256], [9.451, 9.133, 10.302], [2.304, 9.893, 11.169], [4.859, 0.7, 7.21], [10.409, 3.905, 9.11], [9.741, 5.083, 10.063], [5.83, 2.83, 12.714], [3.263, 0.778, 7.645], [5.822, 3.458, 9.125], [2.965, 4.757, 10.831], [3.914, 7.117, 8.691], [10.159, 9.804, 7.528], [4.518, 1.996, 13.206], [6.037, 6.415, 6.706], [4.265, 3.652, 8.672], [0.088, 3.87, 12.249], [6.253, 2.198, 10.121], [1.516, 3.797, 8.926], [2.847, 5.881, 12.018], [0.844, 1.93, 6.371], [7.196, 6.24, 7.864], [6.655, 10.052, 5.513], [10.175, 5.834, 5.384], [1.805, 2.017, 11.164], [8.071, 3.63, 11.752], [2.39, 1.992, 6.934], [0.455, 8.661, 9.904], [2.874, 0.862, 10.832], [7.415, 8.677, 5.908], [9.279, 9.21, 11.88], [10.05, 2.607, 10.108], [3.265, 0.935, 9.263], [9.21, 0.554, 8.04], [8.287, 7.394, 8.282], [0.3, 2.363, 11.572], [6.299, 2.237, 5.65], [8.869, 8.301, 5.263], [1.974, 8.513, 10.382], [10.222, 1.77, 7.571], [4.404, 6.153, 12.441], [4.741, 0.842, 14.41], [6.559, 3.27, 11.355], [7.6, 8.695, 7.55], [9.048, 0.065, 9.589], [2.43, 9.941, 7.174], [9.292, 4.661, 11.56], [5.447, 3.505, 16.319], [7.344, 3.051, 18.54], [6.49, 8.024, 19.921], [6.267, 9.089, 23.726], [6.245, 4.568, 17.851], [3.961, 0.908, 17.602], [2.769, 9.091, 23.727], [10.346, 8.066, 16.864], [1.791, 0.097, 14.066], [8.204, 1.635, 19.439], [8.177, 5.545, 17.895], [4.514, 6.686, 21.723], [4.81, 7.926, 14.548], [2.452, 3.331, 16.817], [4.512, 2.688, 23.299], [9.765, 6.65, 23.684], [1.016, 9.41, 21.914], [2.765, 3.837, 23.737], [4.494, 8.751, 18.69], [6.263, 1.395, 23.67], [6.208, 0.594, 19.87], [2.766, 0.026, 22.194], [1.008, 1.44, 21.714], [6.268, 0.026, 22.197], [4.511, 1.435, 21.714], [0.98, 0.024, 17.991], [9.767, 0.03, 22.2], [9.767, 9.093, 23.732], [9.697, 5.479, 20.17], [4.516, 9.408, 21.908], [8.016, 1.439, 21.718], [4.517, 7.942, 23.304], [2.986, 4.393, 18.501], [8.833, 6.773, 16.36], [1.013, 2.688, 23.304], [4.712, 6.998, 19.655], [6.26, 3.837, 23.727], [1.026, 1.373, 19.563], [8.104, 6.718, 19.589], [0.9, 6.546, 19.612], [8.018, 7.942, 23.305], [10.117, 2.464, 18.592], [6.264, 5.277, 22.203], [2.764, 5.277, 22.21], [9.754, 9.367, 18.343], [2.814, 5.709, 20.128], [1.016, 7.944, 23.309], [9.764, 1.398, 23.675], [6.294, 5.527, 19.933], [2.796, 0.204, 19.995], [6.402, 6.324, 16.367], [9.766, 5.28, 22.211], [8.019, 6.688, 21.722], [2.832, 9.523, 17.874], [4.784, 3.368, 18.886], [9.833, 0.262, 20.102], [8.016, 4.162, 21.917], [8.02, 9.411, 21.912], [5.93, 9.185, 16.538], [2.766, 6.649, 23.68], [1.102, 5.131, 18.158], [2.762, 1.395, 23.665], [1.015, 4.164, 21.922], [6.269, 6.646, 23.675], [3.984, 2.35, 15.96], [9.831, 7.972, 19.746], [4.511, 4.159, 21.912], [8.014, 2.691, 23.304], [9.763, 3.839, 23.736], [4.356, 1.561, 19.537], [7.782, 7.883, 14.898], [1.012, 6.691, 21.726], [4.55, 8.88, 12.217], [9.912, 5.074, 15.788], [6.475, 9.427, 18.475], [5.256, 7.468, 11.683], [8.671, 7.816, 13.046], [6.847, 7.421, 12.147], [2.488, 2.764, 19.642], [9.192, 5.895, 12.568], [8.078, 8.086, 17.911], [1.94, 8.03, 18.824], [0.225, 5.414, 13.945], [8.171, 0.144, 18.131], [2.181, 7.241, 11.367], [6.107, 7.827, 15.58], [9.958, 10.363, 14.97], [0.726, 8.919, 15.216], [3.667, 9.648, 14.098], [10.31, 7.359, 14.331], [0.435, 2.341, 15.196], [4.441, 5.79, 18.068], [0.312, 3.524, 16.852], [3.554, 2.947, 14.061]]}, "structure_after_r2SCAN": {"cell_angstrom": [10.5, 10.5, 29.0], "elements": "Si O O Si O O Si O O O O O O O O O O O Si Si O Si O O O O Si Si O O Si O O Si Si O Si O Si Si O O O O Si Si O O O O O O O Si Si O O O Si Si Si O O Si O O O Si O O O Si O O O O Hf O O O O Hf O O O O Hf O O O O O O Hf O Hf O O Hf O O O O Hf Hf Hf Hf Hf O Hf Hf Hf Hf O Hf Hf Hf O Hf O O O O Hf O Hf O O O O O O O O O O Hf O O Hf O Hf O O O O Sc V Sc O O O O O Sc O O V O Sc Sc O O O Sc O", "tags": "0010011010001101100100001001101110110010011110000110110111001001011101011112112111121122221212222122122211212111212211221112211122121222112221121111111111111111111111", "positions_angstrom": [[9.808, 4.388, 6.059], [6.827, 3.411, 7.853], [2.123, 5.494, 13.321], [0.954, 9.727, 6.506], [6.502, 7.398, 5.51], [4.991, 7.06, 9.92], [2.942, 4.489, 9.214], [2.878, 5.903, 8.415], [8.506, 7.87, 9.791], [0.759, 0.532, 5.521], [5.803, 4.938, 6.062], [9.678, 7.114, 7.514], [2.854, 8.998, 15.833], [4.098, 1.093, 11.856], [9.866, 4.404, 7.674], [2.967, 8.358, 9.108], [10.406, 1.338, 12.696], [4.779, 7.23, 7.347], [6.358, 0.833, 6.494], [0.489, 0.969, 14.217], [8.28, 4.0, 5.665], [10.03, 7.358, 5.951], [0.396, 3.266, 5.566], [7.738, 0.859, 7.393], [6.115, 4.489, 10.374], [0.888, 8.255, 5.825], [6.811, 3.658, 6.256], [9.474, 9.122, 10.279], [2.243, 9.906, 11.125], [4.859, 0.7, 7.21], [10.432, 3.892, 9.093], [9.765, 5.063, 10.05], [5.896, 2.76, 12.673], [3.263, 0.778, 7.645], [5.82, 3.445, 9.118], [2.981, 4.75, 10.812], [3.914, 7.117, 8.691], [10.159, 9.804, 7.528], [4.589, 1.926, 13.153], [6.037, 6.415, 6.706], [4.265, 3.652, 8.672], [0.124, 3.86, 12.216], [6.252, 2.161, 10.074], [1.533, 3.79, 8.895], [2.896, 5.87, 11.995], [0.844, 1.93, 6.371], [7.196, 6.24, 7.864], [6.655, 10.052, 5.513], [10.175, 5.834, 5.384], [1.879, 2.051, 11.155], [8.123, 3.542, 11.698], [2.39, 1.992, 6.934], [0.455, 8.594, 9.864], [2.889, 0.845, 10.817], [7.415, 8.677, 5.908], [9.348, 9.231, 11.856], [10.103, 2.584, 10.088], [3.284, 0.932, 9.254], [9.21, 0.554, 8.04], [8.287, 7.394, 8.282], [0.361, 2.354, 11.548], [6.299, 2.237, 5.65], [8.869, 8.301, 5.263], [1.968, 8.496, 10.373], [10.222, 1.77, 7.571], [4.459, 6.139, 12.396], [4.865, 0.791, 14.354], [6.604, 3.208, 11.313], [7.6, 8.695, 7.55], [9.062, 0.058, 9.583], [2.43, 9.941, 7.174], [9.303, 4.618, 11.533], [5.636, 3.464, 16.2], [7.532, 3.007, 18.412], [6.676, 7.998, 19.794], [6.468, 9.083, 23.593], [6.428, 4.527, 17.728], [4.164, 0.868, 17.489], [2.97, 9.086, 23.595], [10.512, 8.01, 16.741], [1.907, 0.078, 14.009], [8.404, 1.604, 19.306], [8.357, 5.513, 17.785], [4.714, 6.681, 21.59], [4.952, 7.874, 14.432], [2.614, 3.269, 16.739], [4.713, 2.683, 23.167], [9.966, 6.644, 23.552], [1.216, 9.405, 21.781], [2.966, 3.831, 23.604], [4.671, 8.709, 18.579], [6.464, 1.39, 23.537], [6.405, 0.565, 19.75], [2.967, 0.02, 22.061], [1.209, 1.435, 21.582], [6.468, 0.021, 22.064], [4.712, 1.43, 21.581], [1.172, 0.011, 17.854], [9.968, 0.025, 22.067], [9.968, 9.088, 23.599], [9.892, 5.462, 20.038], [4.717, 9.403, 21.776], [8.217, 1.434, 21.585], [4.718, 7.937, 23.171], [3.167, 4.359, 18.389], [8.965, 6.756, 16.251], [1.214, 2.683, 23.172], [4.902, 6.953, 19.526], [6.461, 3.832, 23.594], [1.224, 1.352, 19.434], [8.291, 6.699, 19.463], [1.085, 6.526, 19.478], [8.219, 7.937, 23.172], [10.307, 2.444, 18.484], [6.465, 5.271, 22.07], [2.965, 5.272, 22.077], [9.947, 9.344, 18.209], [3.006, 5.698, 19.995], [1.217, 7.939, 23.176], [9.964, 1.392, 23.542], [6.482, 5.499, 19.806], [2.988, 0.177, 19.859], [6.557, 6.299, 16.292], [9.966, 5.274, 22.078], [8.22, 6.683, 21.589], [3.018, 9.497, 17.762], [4.975, 3.341, 18.775], [10.037, 0.235, 19.966], [8.217, 4.157, 21.784], [8.22, 9.406, 21.779], [6.059, 9.165, 16.418], [2.967, 6.644, 23.548], [1.291, 5.112, 18.031], [2.962, 1.39, 23.532], [1.216, 4.158, 21.789], [6.47, 6.641, 23.542], [4.155, 2.316, 15.888], [10.013, 7.951, 19.61], [4.712, 4.154, 21.779], [8.215, 2.685, 23.171], [9.964, 3.834, 23.604], [4.554, 1.539, 19.42], [7.893, 7.865, 14.816], [1.212, 6.686, 21.594], [4.516, 8.869, 12.141], [10.047, 5.063, 15.691], [6.655, 9.399, 18.356], [5.286, 7.473, 11.646], [8.74, 7.795, 12.966], [6.878, 7.494, 12.099], [2.694, 2.735, 19.543], [9.169, 5.842, 12.54], [8.249, 8.071, 17.786], [2.09, 8.024, 18.687], [0.287, 5.392, 13.853], [8.367, 0.119, 18.004], [2.198, 7.23, 11.368], [6.224, 7.786, 15.491], [10.079, 10.31, 14.909], [0.868, 8.869, 15.1], [3.788, 9.607, 14.044], [10.399, 7.345, 14.195], [0.543, 2.304, 15.135], [4.619, 5.748, 17.944], [0.468, 3.528, 16.761], [3.626, 2.876, 14.004]]}, "run_times": ["melt and quench of 2 cells with the learned potential PET-MAD, 64 runs (166 atoms): 2,687 to 6,491 s each on 4 vCPUs (AMD EPYC, Intel Xeon).", "r²SCAN relaxation, 128 runs (166 atoms): 112 to 1,077 s each on 16 vCPUs (AMD EPYC, Intel Xeon).", "HSE06 single point, 4 runs (166 atoms): 555 to 1,062 s each on 16 vCPUs (AMD EPYC, Intel Xeon)."]}